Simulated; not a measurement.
{"material": "P6₃/mmc ScTe(10-10) on P6₄22 TaSi₂(10-11)", "family": "joints between two conductors", "design": {"substrate": "TaSi2", "film": "ScTe", "fit": 1}, "method": "One abrupt interface between two stoichiometric slabs in vacuum, at 0 K, with the film strained to the substrate. Each crystal was relaxed beforehand in r²SCAN+rVV10 in VASP. The learned potential PET-MAD ranked its faces and endings, and with D3 chose the arrangement, and but for a ferromagnet set the film's thinning and inner displacements and each slab's far face, which DFT holds as they are. r²SCAN+rVV10 in our DFT code (PAW, 480 eV, dipole correction) relaxed up to 6 Å on each side of the interface, and the same atoms of each slab alone, for up to three pairs of endings. The values are those of the pair with the highest work of separation less what its two cuts cost in the potential.", "check_against_measurements": {"summary": "The works were compared with published values for 30 pairs. The 6 pairs of solid elements, whose values rest on estimated surface energies, were 0.27 J/m² off (root mean square), but the 24 of a metal on a carbide, nitride or boride, mostly measured as liquid drops and then raised by 28% (the median by which the solid metals' calculated surface energies exceed their liquids' measured surface tensions), were 1.3 J/m² too high on average, and their differences hardly beat predicting none (1.15 against 1.26 J/m²). The work functions of 41 faces, nearly all of elements, were 0.31 eV off, and 0.11 eV too low on average. Works between other compounds, and the distance, are unchecked. About a fifth of the library was added after this comparison: most of its magnets, ordered alloys and semimetals, every crystal of over 24 atoms, and those with Pr, Nd or a noble gas.", "properties": {"work of separation": {"bar": "missed, with an error in a change of 1.18 J/m², against a bar of 0.45 and 1.44 for predicting no change", "least_change_taken_as_resolved": "1.45 J/m²"}, "contact potential": {"bar": "missed, with an error in a change of 0.41 eV, against a bar of 0.30 and 0.82 for predicting no change", "least_change_taken_as_resolved": "0.45 eV"}}}, "known_limit": "Where a line on other endings gives only their values, their warnings weren't printed. Such an ending may have a field, charge in its bands, next to no gap or rearranged atoms, as about half of those in a test of junctions did.", "warnings": ["Nothing tests whether the two crystals would react, or whether this interface could be grown. Other faces, endings or oxygen contents can give very different values."], "caution": "Some of these results are doubtful; see the notes after them.", "substrate": {"formula": "TaSi2", "space_group": "P6_422", "lattice_lengths_A": [4.767, 4.767, 6.553], "face": "(10-11)", "cells_in_the_ending": 1, "outer_planes_before_relaxing": "Si₂, Si at 0.7 Å, TaSi at 1.2 Å, Ta at 1.8 Å", "bare_work_function_eV": 5.02}, "film": {"formula": "ScTe", "space_group": "P6_3/mmc", "lattice_lengths_A": [4.122, 4.122, 13.718], "face": "(10-10)", "cells_in_the_ending": 1, "outer_planes_before_relaxing": "Te, Sc₂ at 1.2 Å, Te₂ at 2.4 Å", "bare_work_function_eV": 3.59}, "fit": "2 cells of ScTe(10-10) on 3 of TaSi₂(10-11), with [1-210] along [2-1-1-3], in 110.8 Å² and 172 atoms; the film is strained by −0.1% and −1.9% in the plane and +1.1% along its normal", "values": {"work_of_separation_J_per_m2": 1.02, "shortest_distance_across_A": 2.59, "contact_potential_eV": -1.42}, "standard_errors": {"work_of_separation_J_per_m2": 0.11, "contact_potential_eV": 0.15, "shortest_distance_across_A": 0.01}, "definitions": {"work_of_separation_J_per_m2": "The energy to part the interface into two relaxed slabs, with the film still strained.", "shortest_distance_across_A": "The shortest distance between an atom of the substrate and one of the film.", "contact_potential_eV": "The film's work function less the substrate's, on the bare faces that join.", "standard_errors": "Rough allowances for tied endings, a field in a slab or charge in r²SCAN's bands. They aren't statistical, and leave out the method's own error."}, "search": ["the learned potential PET-MAD, with D3's dispersion, relaxed 30 placings of 3 pairs of endings, and has a work of separation of 1.09 J/m² for this one", "TaSi₂ ends, before relaxing and in one cell of its face, in Si₂, Si at 0.7 Å, TaSi at 1.2 Å, Ta at 1.8 Å", "ScTe ends, before relaxing and in one cell of its face, in Te, Sc₂ at 1.2 Å, Te₂ at 2.4 Å"], "other_endings": ["in the same DFT with TaSi₂ ending in Si, TaSi at 0.5 Å, Ta at 1.1 Å, TaSi at 1.7 Å, which ranks 0.07 J/m² behind: contact potential −1.02 eV and work of separation 0.98 J/m²", "in the same DFT with TaSi₂ ending in Si, Si at 0.7 Å, TaSi at 1.2 Å, Ta at 1.8 Å, which ranks 0.11 J/m² behind: contact potential −1.12 eV and work of separation 0.80 J/m²", "another pair of endings ties with the first, in this ranking or in the potential's alone, so its values could have come first"], "bonding": "shortest distance across 2.59 Å (Te–Si, the film's atom first); contacts within 1.17 times their covalent radii and 0.7 Å of both atoms' shortest: Te–Si 1.8 per nm² at 2.59–2.68 Å, Sc–Si 11.7 per nm² at 2.63–3.14 Å, Te–Ta 0.9 per nm² at 2.83 Å, Sc–Ta 1.8 per nm² at 2.97–3.26 Å", "structure": {"cell_A": [[2.384, 7.745, 0.0], [-11.918, 7.745, 0.0], [0.0, 0.0, 43.2]], "symbols": "Si Si Ta Ta Ta Si Si Si Si Si Si Ta Ta Ta Si Si Si Si Si Si Ta Ta Ta Si Si Si Si Si Si Ta Ta Ta Si Si Si Si Si Si Ta Ta Ta Si Si Si Si Si Si Ta Ta Ta Si Si Si Si Si Si Ta Ta Ta Si Si Si Si Si Si Ta Ta Ta Si Si Si Si Si Si Ta Ta Ta Si Si Si Si Si Si Ta Ta Ta Si Si Si Si Si Si Ta Ta Ta Si Si Si Si Si Si Ta Ta Ta Si Si Si Si Te Sc Sc Te Te Sc Sc Te Sc Sc Te Te Te Sc Sc Te Sc Sc Te Te Te Sc Sc Te Sc Sc Te Te Te Sc Sc Te Te Sc Sc Te Te Sc Sc Te Sc Sc Te Te Te Sc Sc Te Sc Sc Te Te Te Sc Sc Te Sc Sc Te Te Te Sc Sc Te", "substrate_atoms": 108, "positions_from_the_learned_potential_A": [[-7.11, 11.85, 6.67], [-10.81, 7.09, 7.18], [-5.91, 9.63, 7.31], [-7.16, 4.82, 7.78], [-3.59, 7.81, 8.36], [-3.52, 10.36, 8.19], [-7.16, 13.28, 8.73], [-6.03, 11.09, 9.48], [-6.01, 8.52, 9.54], [-7.16, 6.33, 10.11], [-3.52, 9.26, 10.61], [-8.34, 11.86, 10.61], [-9.53, 7.04, 11.22], [-5.96, 9.99, 11.81], [-5.91, 12.58, 11.82], [-7.15, 7.74, 12.3], [-8.4, 13.28, 12.91], [-3.63, 10.74, 12.97], [-4.77, 8.54, 13.58], [-5.9, 11.44, 14.07], [-8.34, 6.29, 14.1], [-7.15, 9.23, 14.67], [-8.34, 12.18, 15.26], [-10.67, 7.03, 15.26], [-4.76, 9.95, 15.78], [-8.4, 7.74, 16.4], [-6.04, 12.93, 16.44], [-7.19, 10.74, 17.11], [-8.27, 13.64, 17.58], [-5.98, 8.48, 17.49], [-4.79, 11.39, 18.08], [-8.33, 6.65, 18.7], [-3.67, 9.18, 18.75], [-7.17, 12.15, 19.32], [-6.05, 9.81, 19.87], [-10.68, 7.27, 19.85], [0.04, 4.1, 6.67], [-1.28, 7.09, 7.18], [-10.68, 9.63, 7.31], [-9.54, 12.57, 7.78], [-8.36, 7.81, 8.36], [-8.28, 10.36, 8.19], [-0.01, 5.54, 8.73], [-10.8, 11.09, 9.48], [-10.78, 8.52, 9.54], [-9.55, 14.08, 10.11], [-8.29, 9.26, 10.61], [-1.19, 4.11, 10.61], [0.0, 7.04, 11.22], [-10.72, 9.99, 11.81], [1.24, 4.84, 11.82], [-9.53, 15.48, 12.3], [-1.25, 5.54, 12.91], [-8.4, 10.74, 12.97], [-9.53, 8.54, 13.58], [-10.67, 11.44, 14.07], [1.19, 6.29, 14.1], [-0.0, 1.49, 14.68], [-1.19, 4.43, 15.25], [-1.14, 7.03, 15.28], [-9.52, 9.96, 15.79], [1.13, 7.74, 16.4], [1.13, 5.18, 16.43], [-0.03, 3.01, 17.09], [-1.16, 5.88, 17.58], [-10.73, 8.5, 17.51], [-9.55, 11.42, 18.16], [1.28, 6.62, 18.67], [-8.27, 9.25, 18.89], [0.05, 4.41, 19.24], [-10.75, 9.78, 19.94], [-0.83, 7.35, 19.86], [-4.73, 4.1, 6.67], [-6.05, 7.09, 7.18], [-1.15, 9.63, 7.31], [-2.39, 4.82, 7.78], [1.18, 7.81, 8.36], [-1.13, 2.62, 8.19], [-4.78, 5.54, 8.73], [-3.65, 3.35, 9.48], [-1.24, 8.52, 9.54], [-2.39, 6.33, 10.11], [-1.14, 1.51, 10.61], [-5.96, 4.11, 10.61], [-4.76, 7.04, 11.22], [-1.19, 9.99, 11.81], [-3.53, 4.84, 11.82], [-2.38, 7.74, 12.3], [-6.02, 5.54, 12.91], [-1.25, 2.99, 12.97], [0.0, 8.54, 13.58], [-3.52, 3.69, 14.07], [-3.58, 6.29, 14.1], [-2.38, 9.23, 14.68], [-5.95, 4.42, 15.23], [-5.91, 7.02, 15.24], [-2.38, 2.2, 15.82], [-3.64, 7.74, 16.38], [-3.64, 5.18, 16.44], [-2.41, 10.72, 17.1], [-5.94, 5.9, 17.5], [-1.21, 8.47, 17.58], [-2.41, 3.67, 18.15], [-3.6, 6.65, 18.71], [-0.97, 1.5, 18.87], [-4.85, 4.44, 19.14], [-0.79, 9.73, 19.95], [-6.0, 7.26, 19.81], [-7.88, 13.89, 36.53], [-11.25, 8.54, 35.14], [-8.09, 7.61, 35.15], [-5.58, 8.97, 34.5], [0.54, 7.18, 34.49], [-1.3, 5.61, 32.89], [-4.93, 6.67, 32.9], [-8.48, 11.94, 32.88], [-9.74, 14.43, 32.02], [-8.4, 5.58, 32.02], [-2.52, 8.07, 31.93], [-6.42, 7.11, 30.61], [0.19, 5.17, 30.61], [-0.81, 7.58, 29.48], [-4.22, 8.56, 29.48], [-7.88, 13.88, 29.54], [-11.37, 8.56, 28.32], [-7.96, 7.58, 28.32], [-1.92, 10.01, 28.26], [-5.74, 9.03, 27.11], [0.73, 7.12, 27.12], [-1.39, 5.63, 25.83], [-4.86, 6.58, 25.83], [-8.46, 11.91, 25.92], [-9.65, 14.32, 24.85], [-8.51, 5.62, 24.89], [-2.55, 8.09, 24.73], [-5.55, 10.96, 23.44], [-0.75, 1.27, 23.44], [-0.82, 8.12, 22.38], [-4.46, 8.39, 21.73], [-2.46, 10.5, 21.79], [-9.08, 10.01, 36.53], [-10.06, 12.41, 35.14], [-6.9, 11.48, 35.15], [-6.77, 5.1, 34.5], [-0.65, 3.31, 34.49], [-2.5, 1.74, 32.89], [-3.74, 10.54, 32.9], [-9.67, 8.07, 32.88], [-10.93, 10.55, 32.02], [-7.21, 9.46, 32.02], [-3.71, 4.2, 31.93], [-5.23, 10.98, 30.61], [-1.0, 1.29, 30.61], [-2.0, 3.71, 29.48], [-5.41, 4.69, 29.48], [-9.07, 10.01, 29.54], [-10.18, 12.43, 28.32], [-6.77, 11.46, 28.32], [-3.11, 6.13, 28.26], [-6.97, 5.16, 27.15], [-0.47, 3.24, 27.14], [-2.59, 1.78, 25.81], [-3.62, 10.58, 25.79], [-9.71, 8.05, 25.9], [-10.8, 10.6, 24.9], [-7.37, 9.35, 24.86], [-3.67, 4.23, 24.73], [-6.5, 6.99, 23.38], [0.27, 5.15, 23.37], [-1.14, 3.22, 21.28], [-4.74, 12.35, 20.87], [-2.67, 6.07, 21.32]], "relaxed_positions_A": [[-7.11, 11.85, 6.67], [-10.81, 7.09, 7.18], [-5.91, 9.63, 7.31], [-7.16, 4.82, 7.78], [-3.59, 7.81, 8.36], [-3.52, 10.36, 8.19], [-7.16, 13.28, 8.73], [-6.03, 11.09, 9.48], [-6.01, 8.52, 9.54], [-7.16, 6.33, 10.11], [-3.52, 9.26, 10.61], [-8.34, 11.86, 10.61], [-9.53, 7.04, 11.22], [-5.96, 9.99, 11.81], [-5.91, 12.58, 11.82], [-7.15, 7.74, 12.3], [-8.4, 13.28, 12.91], [-3.63, 10.74, 12.97], [-4.77, 8.54, 13.58], [-5.9, 11.44, 14.07], [-8.34, 6.29, 14.1], [-7.15, 9.23, 14.68], [-8.35, 12.18, 15.28], [-10.67, 7.03, 15.3], [-4.76, 9.93, 15.77], [-8.42, 7.77, 16.43], [-6.04, 12.96, 16.47], [-7.19, 10.74, 17.14], [-8.27, 13.65, 17.67], [-5.98, 8.51, 17.54], [-4.77, 11.4, 18.06], [-8.32, 6.65, 18.73], [-3.67, 9.19, 18.79], [-7.1, 12.14, 19.34], [-6.02, 9.85, 19.89], [-10.67, 7.29, 19.89], [0.04, 4.1, 6.67], [-1.28, 7.09, 7.18], [-10.68, 9.63, 7.31], [-9.54, 12.57, 7.78], [-8.36, 7.81, 8.36], [-8.28, 10.36, 8.19], [-0.01, 5.54, 8.73], [-10.8, 11.09, 9.48], [-10.78, 8.52, 9.54], [-9.55, 14.08, 10.11], [-8.29, 9.26, 10.61], [-1.19, 4.11, 10.61], [0.0, 7.04, 11.22], [-10.72, 9.99, 11.81], [1.24, 4.84, 11.82], [-9.53, 15.48, 12.3], [-1.25, 5.54, 12.91], [-8.4, 10.74, 12.97], [-9.53, 8.54, 13.58], [-10.67, 11.44, 14.07], [1.19, 6.29, 14.1], [-0.0, 1.49, 14.69], [-1.19, 4.43, 15.28], [-1.13, 7.03, 15.31], [-9.53, 9.95, 15.81], [1.12, 7.75, 16.42], [1.14, 5.18, 16.46], [-0.02, 3.0, 17.13], [-1.16, 5.88, 17.64], [-10.74, 8.51, 17.53], [-9.55, 11.42, 18.19], [1.29, 6.62, 18.69], [-8.29, 9.21, 18.94], [0.04, 4.4, 19.26], [-10.75, 9.76, 19.96], [-0.8, 7.34, 19.91], [-4.73, 4.1, 6.67], [-6.05, 7.09, 7.18], [-1.15, 9.63, 7.31], [-2.39, 4.82, 7.78], [1.18, 7.81, 8.36], [-1.13, 2.62, 8.19], [-4.78, 5.54, 8.73], [-3.65, 3.35, 9.48], [-1.24, 8.52, 9.54], [-2.39, 6.33, 10.11], [-1.14, 1.51, 10.61], [-5.96, 4.11, 10.61], [-4.76, 7.04, 11.22], [-1.19, 9.99, 11.81], [-3.53, 4.84, 11.82], [-2.38, 7.74, 12.3], [-6.02, 5.54, 12.91], [-1.25, 2.99, 12.97], [0.0, 8.54, 13.58], [-3.52, 3.69, 14.07], [-3.58, 6.29, 14.1], [-2.38, 9.23, 14.69], [-5.95, 4.43, 15.26], [-5.91, 7.03, 15.28], [-2.38, 2.19, 15.82], [-3.65, 7.75, 16.42], [-3.63, 5.19, 16.47], [-2.39, 10.74, 17.11], [-5.94, 5.92, 17.57], [-1.21, 8.5, 17.62], [-2.4, 3.65, 18.18], [-3.6, 6.67, 18.79], [-0.97, 1.47, 18.91], [-4.85, 4.41, 19.19], [-0.76, 9.75, 20.04], [-6.03, 7.23, 19.87], [-7.88, 13.91, 36.62], [-11.24, 8.57, 35.23], [-8.09, 7.63, 35.24], [-5.57, 8.99, 34.6], [0.54, 7.2, 34.59], [-1.3, 5.63, 32.98], [-4.92, 6.69, 32.99], [-8.47, 11.97, 32.98], [-9.73, 14.45, 32.11], [-8.4, 5.61, 32.11], [-2.52, 8.1, 32.02], [-6.41, 7.13, 30.71], [0.2, 5.19, 30.71], [-0.8, 7.61, 29.57], [-4.22, 8.58, 29.57], [-7.87, 13.9, 29.63], [-11.37, 8.58, 28.41], [-7.96, 7.61, 28.41], [-1.92, 10.03, 28.35], [-5.74, 9.05, 27.18], [0.73, 7.14, 27.2], [-1.38, 5.63, 25.89], [-4.83, 6.6, 25.91], [-8.44, 11.93, 26.06], [-9.65, 14.33, 24.92], [-8.5, 5.64, 24.93], [-2.53, 8.1, 24.8], [-5.5, 10.96, 23.53], [-0.76, 1.32, 23.59], [-0.76, 8.14, 22.42], [-4.48, 8.45, 21.73], [-2.46, 10.5, 21.83], [-9.07, 10.04, 36.62], [-10.05, 12.44, 35.23], [-6.9, 11.5, 35.24], [-6.76, 5.12, 34.6], [-0.65, 3.33, 34.59], [-2.49, 1.76, 32.98], [-3.73, 10.57, 32.99], [-9.66, 8.09, 32.98], [-10.92, 10.58, 32.11], [-7.21, 9.48, 32.11], [-3.71, 4.22, 32.02], [-5.22, 11.0, 30.71], [-0.99, 1.32, 30.71], [-2.0, 3.73, 29.57], [-5.41, 4.71, 29.57], [-9.06, 10.03, 29.63], [-10.17, 12.45, 28.41], [-6.76, 11.48, 28.41], [-3.11, 6.16, 28.35], [-6.96, 5.19, 27.23], [-0.46, 3.26, 27.23], [-2.6, 1.81, 25.92], [-3.61, 10.6, 25.91], [-9.71, 8.08, 26.02], [-10.79, 10.68, 24.95], [-7.38, 9.37, 24.91], [-3.66, 4.24, 24.82], [-6.48, 7.01, 23.44], [0.3, 5.21, 23.38], [-1.06, 3.16, 21.32], [-4.73, 12.28, 20.9], [-2.67, 6.12, 21.4]], "largest_force_eV_per_A": 0.039}, "notes_on_the_results": {"warnings": ["The interface has rearranged, moving an atom of Sc in ScTe by 2.2 Å. The work includes that, and another search could end elsewhere."]}, "run_times": ["structure search with the learned potential PET-MAD and D3 (172 atoms): 632 s on 16 vCPUs (AMD EPYC).", "r²SCAN+rVV10 relaxation of a slab in our DFT code, 7 runs (64 to 172 atoms): 65 to 616 s each on 16 vCPUs (AMD EPYC, Intel Xeon).", "r²SCAN+rVV10 single point of a slab in our DFT code, 7 runs (64 to 172 atoms): 62 to 288 s each on 16 vCPUs (AMD EPYC, Intel Xeon)."]}